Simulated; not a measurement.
{"reaction": "PMe2(nPr) → PMe2 + nPr", "what": "Loss of nPr from dimethyl(propyl)phosphine as a radical, in the gas", "ligands": {"Me": "methyl", "nPr": "propyl"}, "about": "Each species is calculated as one uncharged molecule in vacuum, in its lowest form found, whatever its form in a real solid, liquid or vapour. Molecules are chosen to fill series, and some have never been made.", "series": ["Loss of nPr from MMe2(nPr) as a radical, in the gas", "Loss of X from PMe2X as a radical, in the gas", "Loss of nPr from P(nPr)Z2 as a radical, in the gas"], "method": {"program": "The DFT code, in Gaussian basis sets, with all electrons and scalar relativity (X2C).", "structures": "Shapes, conformers and spins were searched with the learned potential OrbMol-v2. The lowest few of each spin were then relaxed in PBE0-D3(BJ), which also gave the harmonic vibrations. That used x2c-TZVPPall on C and H, and the energies' basis on other atoms.", "energies": "Single points on those structures, each with a search for lower electronic states, in x2c-TZVPPall (quadruple zeta from K on) with added diffuse functions, and with no counterpoise correction. Open shells are unrestricted, and so is a singlet where that lowers it. Each species has the spin that is lowest in ωB97M-V, which is the main method. ωB97M(2) is a double hybrid.", "CCSD(T)": "On restricted Hartree–Fock orbitals, in x2c-TZVPPall, plus MP2's change on going to x2c-QZVPPall with added diffuse functions. Hf to Hg instead have cc-pwCVTZ-PP and cc-pwCVQZ-PP, with core potentials. The valence is correlated, with any shells just under it, and the rest is frozen. It isn't extrapolated to a complete basis.", "thermal_terms": "An ideal gas at 1 bar, of rigid rotors with PBE0-D3(BJ)'s unscaled harmonic vibrations. The entropy of modes under about 100 cm⁻¹ is damped by Grimme's formula. Only one conformer counts, so entropies and free energies of floppy molecules are rough. All the methods share these terms, and the spin–orbit shift.", "charges_and_bond_orders": "Intrinsic charges and spin populations come from the DFT code's own form of intrinsic atomic orbitals, and bond orders are Wiberg–Mayer indices in similar orbitals.", "spin_orbit_coupling": "Only degenerate radicals' first-order lowering is counted, from their PBE0 orbitals, or for a free atom from the DFT code's built-in PBE atom."}, "check_against_measurements": "On 36 measured main-group bond enthalpies (nearly all to H, halogens or alkyls, and none of them to Ga or In), ωB97M-V is off by a mean of 10 kJ/mol (3.1%), and passes the marks that were set beforehand. Its changes between like molecules are 18% off, and 40 of the 40 clear ones have the right sign. The other methods' mean errors are PBE0-D3(BJ) 4.7% on 39, r²SCAN-D4 5.4% on 39, ωB97M(2) 3.3%, CCSD(T) 3.3% on 38. Cases that the two ωB97M functionals were probably fitted to don't count for those.", "check_of_the_search": "Of 139 random reactions that were searched again, with 2.5 times the effort and other random starts, 0 of 263 species and 2 of 32 saddles came out over 4 kJ/mol lower. The largest fall in a barrier was 41 kJ/mol (13%). The reaction enthalpies moved by a mean of 0.1 kJ/mol (0.04%). That leaves out 1 whose repeat hadn't ended.", "products_less_reactants": {"enthalpy_at_298_K_kJ_per_mol": {"ωB97M-V": 303.0, "PBE0-D3(BJ)": 288.0, "r²SCAN-D4": 269.1, "ωB97M(2)": 307.1, "CCSD(T)": 299.3}, "agreement": "The 5 values agree on its sign. They span 38 kJ/mol, or 13% of ωB97M-V's.", "its_parts_kJ_per_mol": {"ωB97M-V electronic energy": 319.7, "spin–orbit shift": 0.0, "PBE0-D3(BJ) zero-point energy": -21.1, "heating to 298 K": 4.4}, "PBE0-D3(BJ)_entropy_at_298_K_J_per_mol_K": 191, "ωB97M-V_Gibbs_energy_at_1_bar_kJ_per_mol": {"298 K": 246, "500 K": 207, "700 K": 167}, "D3(BJ)_dispersion's_part_of_PBE0's_value_kJ_per_mol": 12.7}, "the_broken_bond_in_PBE0-D3(BJ)": {"ligand": "nPr", "distances_Å": {"P–C": 1.847}, "bond_order": 0.96, "relaxed_force_constant_N_per_m": 281, "ligand's_intrinsic_charge_e": -0.18, "ligand's_Bader_charge_e": -0.5, "electronic_energy_to_part_the_unrelaxed_fragments_kJ_per_mol": 339, "their_relaxation_afterwards_kJ_per_mol": {"the rest": -1, "the ligand": -34}}, "ceilings_on_the_rate": {"method": "A rough ceiling, as no path was searched: the equilibrium constant, times the rate at which the two products would rejoin if every collision of hard spheres 5 Å across did so, and at most kT/h. A barrier to rejoining, a change of spin or the need to line up makes the real rate lower, perhaps by powers of ten. It's the forward rate alone, in the high-pressure limit, so a small molecule at a reactor's pressure can be far slower, and a surface far faster. The rates aren't checked against measurements, and an error of 10 kJ/mol changes one 8-fold at 300 °C. The methods share their entropies, whose error can be tenfold too, and isn't in the spread.", "200 °C": {"log10_of_the_rate_per_s": {"ωB97M-V": -13.5, "PBE0-D3(BJ)": -11.8, "r²SCAN-D4": -9.8, "ωB97M(2)": -14.0, "CCSD(T)": -13.1}, "spread_across_methods_in_powers_of_ten": 4.2, "in_ωB97M-V": {"set_by": "the products' parting", "ΔH_kJ_per_mol": 303, "log10_of_the_prefactor_of_exp(−ΔH/RT)_per_s": 20.0}}, "300 °C": {"log10_of_the_rate_per_s": {"ωB97M-V": -7.7, "PBE0-D3(BJ)": -6.3, "r²SCAN-D4": -4.6, "ωB97M(2)": -8.0, "CCSD(T)": -7.3}, "spread_across_methods_in_powers_of_ten": 3.5, "in_ωB97M-V": {"set_by": "the products' parting", "ΔH_kJ_per_mol": 303, "log10_of_the_prefactor_of_exp(−ΔH/RT)_per_s": 19.9}}, "400 °C": {"log10_of_the_rate_per_s": {"ωB97M-V": -3.6, "PBE0-D3(BJ)": -2.4, "r²SCAN-D4": -1.0, "ωB97M(2)": -3.9, "CCSD(T)": -3.3}, "spread_across_methods_in_powers_of_ten": 2.9, "in_ωB97M-V": {"set_by": "the products' parting", "ΔH_kJ_per_mol": 302, "log10_of_the_prefactor_of_exp(−ΔH/RT)_per_s": 19.9}}}, "species": [{"species": "PMe2(nPr)", "name": "dimethyl(propyl)phosphine", "formula": "C5H13P", "spin": "singlet", "starts_relaxed": {"by the learned potential": 32, "by DFT, until clearly higher": 3}, "in_PBE0-D3(BJ)": {"bonds_to_the_centre": [{"ligand": "Me", "count": 2, "distances_Å": {"P–C": 1.839}, "bond_order": 0.98, "relaxed_force_constant_N_per_m": 291, "ligand's_intrinsic_charge_e": -0.19}, {"ligand": "nPr", "count": 1, "distances_Å": {"P–C": 1.847}, "bond_order": 0.96, "relaxed_force_constant_N_per_m": 281, "ligand's_intrinsic_charge_e": -0.18}], "angles_degrees": {"C–P–C": [99, 100]}, "centre's_charge_e": {"intrinsic": 0.56, "Bader": 1.53}, "dipole_moment_D": 1.26, "highest_filled_level_eV": -6.29, "orbital_gap_eV": 6.13, "zero_point_energy_kJ_per_mol": 445.8, "entropy_at_298_K_J_per_mol_K": 389, "strongest_harmonic_infrared_bands_[cm⁻¹,km/mol]": [[956, 24], [1466, 20], [3036, 54], [3043, 40], [3118, 94]], "atoms_Å": "P 0.000 0.000 0.000; C 0.227 0.104 1.822; H 0.980 0.859 2.053; H -0.701 0.361 2.340; H 0.590 -0.854 2.200; C -0.831 1.618 -0.283; H -0.117 2.424 -0.104; H -1.694 1.757 0.375; H -1.158 1.693 -1.320; C -3.171 -2.334 -1.466; C -2.012 -1.352 -1.444; C -1.465 -1.123 -0.043; H -3.550 -2.485 -2.479; H -2.867 -3.308 -1.076; H -4.000 -1.978 -0.849; H -1.206 -1.715 -2.090; H -2.337 -0.399 -1.873; H -1.141 -2.078 0.385; H -2.250 -0.731 0.615"}}, {"species": "PMe2", "name": "dimethylphosphorus", "formula": "C2H6P", "spin": "doublet", "⟨S²⟩_in_ωB97M-V": 0.753, "starts_relaxed": {"by the learned potential": 16, "by DFT, until clearly higher": 1}, "in_PBE0-D3(BJ)": {"bonds_to_the_centre": [{"ligand": "Me", "count": 2, "distances_Å": {"P–C": 1.839}, "bond_order": 1.02, "relaxed_force_constant_N_per_m": 285, "ligand's_intrinsic_charge_e": -0.17}], "angles_degrees": {"C–P–C": [98]}, "centre's_charge_e": {"intrinsic": 0.34, "Bader": 1.01}, "centre's_intrinsic_spin_population": 0.97, "dipole_moment_D": 1.52, "highest_filled_level_eV": -5.94, "orbital_gap_eV": 3.81, "zero_point_energy_kJ_per_mol": 193.1, "entropy_at_298_K_J_per_mol_K": 293, "strongest_harmonic_infrared_bands_[cm⁻¹,km/mol]": [[718, 21], [967, 27], [1459, 22], [3030, 22], [3103, 15]], "atoms_Å": "P 0.000 0.000 0.000; C 0.549 -0.385 -1.713; H -0.306 -0.633 -2.349; H 1.062 0.476 -2.142; H 1.233 -1.237 -1.720; C -0.792 -1.613 0.393; H -1.197 -1.593 1.405; H -0.068 -2.429 0.323; H -1.608 -1.826 -0.304"}}, {"species": "nPr", "name": "propyl radical", "formula": "C3H7", "smiles": "[CH2]CC", "spin": "doublet", "⟨S²⟩_in_ωB97M-V": 0.753}], "run_times": ["search over shapes, conformers and spins, with the learned potential OrbMol-v2, 3 runs (9 to 19 atoms): 14 to 51 s each on 4 vCPUs (AMD EPYC).", "PBE0-D3(BJ) relaxations and vibrations, in the DFT code (19 atoms): 86 s on 8 vCPUs (AMD EPYC).", "single points in four functionals, with PBE0's charges and bond orders, in the DFT code (19 atoms): 89 s on 8 vCPUs (AMD EPYC).", "PBE0-D3(BJ) relaxations and vibrations, in the DFT code, 2 runs (9 to 10 atoms): 15 to 53 s each on 4 vCPUs (AMD EPYC).", "single points in four functionals, with PBE0's charges and bond orders, in the DFT code, 2 runs (9 to 10 atoms): 35 to 57 s each on 4 vCPUs (AMD EPYC).", "CCSD(T) in a triple-zeta basis, and MP2 in a quadruple-zeta one, in the DFT code (19 atoms): 148 s on 16 vCPUs (AMD EPYC).", "CCSD(T) in a triple-zeta basis, and MP2 in a quadruple-zeta one, in the DFT code, 2 runs (9 to 10 atoms): 22 to 36 s each on 8 vCPUs (AMD EPYC).", "PBE0-D3(BJ) single points of the two unrelaxed fragments, in the DFT code (9 atoms): 6 s on 4 vCPUs (AMD EPYC)."]}